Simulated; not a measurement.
{"formula": "Ni2Co3O8", "space_group": "C2/m", "property": "surface energy and work function", "of": {"face": "(0 0 1)", "terminations": ["2 O, with 2 Co at 0.67 Å beneath it as cut", "2 O, with Ni at 0.45 Å beneath it as cut"]}, "method": {"name": "r²SCAN on a slab", "program": "dft", "known_error": "In our r²SCAN tests on four faces of Fe and Ni, work functions were 0.25 to 1.0 eV too low, and Fe's mean surface energy matched measurement; other magnets' are untested."}, "notes": ["The slab was started in the crystal's magnetic order, and no other was tried at the face.", "The surface stress is rough: in our test on one face of a metal, it went from 0.8 to 1.9 N/m with the mesh and the thickness.", "The moments are sizes, for each element's outermost atoms, however deep those lie. Each is within a sphere whose radius is about 0.4 of its atom's shortest bond, so a change in that bond at the face changes the value by that alone.", "The cut breaks 11.9 Co–O (1.85 to 1.89 Å) and 4.0 Ni–O (1.88 Å) bonds per nm², for the two new faces together.", "The slab's two sides differ, so its energy and stress are their means, and any pair of numbers is in the order of the terminations.", "In r²SCAN+U (U = 2.4 eV on Ni and 2.3 eV on Co) the crystal is a metal. Here it's relaxed and cut without the U, which our slabs keep only for closed shells, or for magnets with a clear gap. The slab's d or f electrons may still have settled in other orbitals than the crystal's, which isn't checked directly.", "The slab's atoms weren't shaken in DFT, so any distortion that orders the orbitals at the face may have been missed. In our tests with a U on six faces whose ions have a choice of orbitals, shaking lowered two surface energies, by 12 and 23%.", "The slab is bare and stoichiometric. A learned potential (PET-OMat) chose its cut and starting positions, from which r²SCAN relaxed it, with its middle held. A reconstruction may have been missed, and no other thickness was tried.", "The remaining notes are on the crystal's structure and ground state.", "Without a U, r²SCAN can turn an insulating oxide or halide with moments into a metal.", "r²SCAN can give a metal moments that are too large, or that the real one lacks, and can choose the wrong order."], "values": {"mean_surface_energy_J_per_m2": 1.39, "work_function_eV": [6.55, 6.03], "mean_tensile_surface_stress_averaged_over_directions_N_per_m": 0.7, "outer_atoms_move_out_from_slab_middle_A": [{"O": 0.19}, {"O": -0.07}], "moment_within_spheres_of_topmost_atoms_μB": [{"O": 0.43, "Co": 2.02, "Ni": 1.02}, {"O": 0.03, "Co": 0.06, "Ni": 0.81}], "their_moment_within_spheres_in_the_crystal_μB": [{"O": {"least": 0, "greatest": 0.37}, "Co": 0.57, "Ni": 1.41}, {"O": 0.04, "Co": 0.0, "Ni": 1.41}]}, "structure": {"cell": {"a": 9.077, "b": 5.565, "c": 4.782, "beta": 96.79}, "sites": [["Ni", "4i", 0.2858, 0, 0.9425], ["Co", "2a", 0, 0, 0], ["Co", "4h", 0, 0.2523, 0.5], ["O", "4i", 0.1052, 0, 0.3551], ["O", "4i", 0.3993, 0, 0.6381], ["O", "8j", 0.1227, 0.2293, 0.8478]], "relaxed_in": "r²SCAN", "starting_structure": "a calculated one from the Alexandria database", "slab": {"atoms": 78, "thickness_A": 14.2, "surface_cell": {"a": 5.56, "b": 9.08, "gamma": 90.0}}}, "ground_state": {"method": "r²SCAN", "program": "dft", "energy_above_hull_meV_per_atom": 27, "magnetic_order": "antiferromagnetic"}, "run_times": {"this_property": ["The learned potential PET-OMat, first guess at the structure, which DFT may not use (26 atoms): 11 s on 4 vCPUs (Intel Xeon).", "The learned potential PET-OMat, screening and relaxations of candidate slabs, 4 runs: from 2.0 min (at most 96 atoms, 1 face) to 6.0 min (at most 134 atoms, 7 faces) on 16 vCPUs (AMD EPYC), summing to 14 min.", "r²SCAN relaxation in a fixed cell, 3 runs (78 atoms, spin-polarised, cell with vacuum): from 3.1 min (28 k-points, 6 steps) to 7.9 min (28 k-points, 7 steps) on 16 vCPUs (AMD EPYC), summing to 16 min.", "r²SCAN single point, 6 runs (spin-polarised): from 2.9 min (26 atoms, 840 k-points) to 6.1 min (78 atoms, 64 k-points, cell with vacuum) on 16 vCPUs (AMD EPYC), summing to 24 min.", "Together these used 14 vCPU-hours.", "These runs were for 3 cuts of its faces together."]}}